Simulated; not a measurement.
{"film": "amorphous InGaZnO₄ of low density (4.75 g/cm³)", "defect": "one added H", "method": "Plane-wave PAW DFT in VASP 6.6.1, with the potentials In_d, Ga_d_GW, Zn, O and H, at 450 eV, in a periodic amorphous cell of about 72 metal atoms, made self-consistent at the one k-point (¼, ¼, ¼). Each run begins with a rough one in PBEsol, which in a charged cell gives a BRMIX warning, as it starts from neutral atoms. Every run is a single point at a structure that r²SCAN relaxed in our DFT code, in a cell that a learned potential had quenched. A defect's structure is a minimum from a search about one site. It needn't be the lowest there, nor its charge the stable one. The cell has one defect for about 100 O, and a uniform background cancels any charge. Its O are matched to the perfect film's by the least movement, which also names any vacant site, and a distance from the defect is from the nearest of that site and its H. r²SCAN and LAK are meta-GGAs, and HSE06 is a screened hybrid. A quadrupole coupling, as NMR sees it, is C_Q = eQV_zz/h, where V_zz is the largest principal value in size of the electric field gradient at the nucleus, with the atoms at rest and no spin. η is that tensor's asymmetry, from 0 to 1, and near 1 the sign of C_Q means little. Q is 2.85783 for ²H, −25.58 for ¹⁷O, 772 for ¹¹⁵In, 107 for ⁷¹Ga and 122 for ⁶⁷Zn, in mb (Pyykkö, Mol. Phys. 116, 1328, 2018), the last good to 8%. The cores are frozen, so their polarisation is left out. The atoms described are any H, any hydroxyl's O, the nearest metal to any H on metal and, where electrons are trapped, the nearby metal or pair of metals whose spheres gain most s electrons in r²SCAN. Beside an H, those must also match the metals that hold the electrons in our DFT code. If that leaves no O or no metal, the most changed one is added, which is that within 4 Å whose 1s level the defect moves most, up or down. In, Ga and Zn count as bonded to O within 2.65, 2.35 and 2.5 Å, and to H within 2.45, 2.2 and 2.25, and H to O within 1.3.", "film's_making": "The film is modelled by 8 cubic, periodic and stoichiometric cells of 168 atoms, with no surface and no hydrogen of their own. A learned potential cooled each from a melt, at 10 K/ps from 1,900 to 700 K, in a swollen box that it then released, which left it less dense, with wider voids. r²SCAN relaxed the cells to zero pressure, though a cube keeps a shear stress of about 1 GPa, and aged them: it put a vacancy (neutral, and +2) or a proton at each O, or a hydride beside each metal atom, relaxed, undid that and relaxed again, and kept any form that was over 0.04 eV lower with no O–O or metal–metal bond. A wider search can still find lower ones. A sputtered or ALD film isn't made so, and its structure may differ.", "known_errors": "Against PySCF's r²SCAN with all electrons in 11 small molecules, the gradients at In, Ga and Zn were on average 10 to 12% too small with the usual potentials, and 2 to 4% with semicore ones, which free the next s and p shells. With either they were about 4% too small at O, and 3% too large at H. In four cells of amorphous InGaZnO₄, semicore potentials raised In's by 10%, Ga's by 9% and Zn's by 4%. No value here is corrected for that. In five defects' cells with the usual potentials, a cutoff of 600 eV or four k-points moved an element's in r²SCAN by under 1% on average. No larger cell was tried, and no second code has repeated a film.", "lab_check": "Against seven measured couplings of Zn, Ga and O in crystalline oxides and hydroxides, r²SCAN's median miss was 20%, which misses our bar of 15%, LAK's 20% and HSE06's 18%. r²SCAN's were 20 to 26% too small at three Ga, 43% at the one Zn, and up to 17% too large at three O. With semicore potentials, which we tried afterwards, its median miss was 18%. We found none at In or H, or in a film.", "series": "Quadrupole couplings: added H atoms in amorphous InGaZnO₄ of low density (4.75 g/cm³)", "cell": {"name": "cell 3, site 133", "atoms_with_no_defect": "In24 Ga24 Zn24 O96", "side_Å": 13.65, "film's_density_g/cm³": 4.75}, "charge": "−1", "hydrogen_is": "H on metal", "atoms_within_4_Å_of_the_defect_or_described_below,_by_their_numbers_in_this_cell,_xyz_in_Å": "H 168: 0.00 0.00 0.00; Zn 62: 0.11 1.29 -1.13; In 7: 0.51 -0.78 2.00; In 18: -1.03 -1.94 -0.31; O 131: 1.20 -2.01 0.37; O 133: -1.34 2.26 -0.29; O 129: -2.56 -0.68 0.49; O 155: -1.02 0.65 -2.66; Ga 33: -2.73 1.11 0.11; O 127: 1.82 0.88 2.31; O 113: 1.77 -0.27 -2.58; O 159: 1.67 2.33 -1.33; O 88: -1.09 -0.09 2.99; O 126: -0.52 -2.11 -2.34; In 19: 2.73 -1.48 -1.15; Ga 28: 0.12 -0.68 -3.25; O 97: -1.16 -2.65 1.70; O 141: 3.68 -0.05 0.03; O 162: -0.56 2.87 2.41; Ga 40: -1.02 3.71 0.79; Ga 38: 3.54 0.36 1.79; In 17: -2.71 -1.44 2.55", "about_this_form": ["This form came from a search for H on metal, which usually isn't the lowest at this charge: in r²SCAN a hydroxyl beside a metal–metal bond is often lower.", "The film doesn't go back once this defect is undone, so its changes include a lasting rearrangement."], "nuclei": [{"nucleus": "²H of atom 168", "is": "an H on metal", "neighbours_(and_how_many_O_each_metal_has)": "Zn at 1.72 Å (3 O), In at 2.20 Å (5 O), In at 2.21 Å (5 O); nearest O at 2.37 and 2.64 Å", "C_Q_MHz": {"r²SCAN": 0.045, "LAK": 0.046, "HSE06": 0.047}, "η": {"r²SCAN": 0.41, "LAK": 0.42, "HSE06": 0.43}}, {"nucleus": "¹⁷O of atom 155", "is": "the most changed O within 4 Å", "neighbours_(and_how_many_O_each_metal_has)": "Ga at 1.85 Å (4 O), Ga at 1.85 Å (4 O), Zn at 2.01 Å (3 O)", "from_the_defect_Å": 2.92, "in_the_perfect_film": "Ga at 1.86 Å (4 O), Ga at 1.87 Å (4 O), Zn at 1.91 Å (3 O)", "moved_from_there_Å": 0.11, "in_the_perfect_film_in_r²SCAN": {"C_Q_MHz": 4.6, "η": 0.7}, "C_Q_MHz": {"r²SCAN": 4.36, "LAK": 4.03, "HSE06": 4.52}, "η": {"r²SCAN": 0.95, "LAK": 0.99, "HSE06": 0.95}}, {"nucleus": "⁶⁷Zn of atom 62", "is": "the nearest metal to an H on metal", "neighbours": "O at 1.89, 1.93 and 2.01 Å; H at 1.72 Å; nearest metal Ga at 2.90 Å", "from_the_defect_Å": 1.72, "in_the_perfect_film": "O at 1.84, 1.90 and 1.91 Å; nearest metal Ga at 2.98 Å", "moved_from_there_Å": 0.67, "in_the_perfect_film_in_r²SCAN": {"C_Q_MHz": 51.6, "η": 0.4}, "C_Q_MHz": {"r²SCAN": -18.2, "LAK": -18.4, "HSE06": -18.9}, "η": {"r²SCAN": 0.49, "LAK": 0.47, "HSE06": 0.46}}], "other_atoms_within_4_Å": {"columns": "the atom (and its neighbours), its distance from the defect in Å, C_Q in MHz in the perfect film in r²SCAN, the same here in r²SCAN, LAK and HSE06, and η here in r²SCAN", "rows": ["In 7 (5 O and 1 H, was 6 O) 2.20 -227 -227 -227 -243 0.24", "In 18 (5 O and 1 H, was 5 O) 2.21 229 -227 -224 -238 0.42", "O 131 (In3Zn) 2.37 1.86 -2.28 -2.13 -2.44 0.91", "O 133 (Ga2Zn) 2.64 4.48 5.09 4.69 5.25 0.77", "O 129 (In2Ga) 2.69 4.82 5.57 5.17 5.75 0.15", "Ga 33 (4 O) 2.95 -4.1 16.0 15.9 16.4 0.48", "O 127 (InGa2) 3.07 6.15 6.06 5.61 6.31 0.59", "O 113 (InGaZn) 3.14 4.40 4.39 4.07 4.59 0.35", "O 159 (InZn2) 3.16 4.70 5.24 4.82 5.45 0.23", "O 88 (In3) 3.19 3.69 4.19 3.69 4.47 0.63", "O 126 (InGa2) 3.19 3.82 3.68 3.33 3.83 0.49", "In 19 (5 O) 3.32 -175 -173 -171 -184 0.61", "Ga 28 (4 O) 3.32 11.4 8.6 8.6 8.9 0.83", "O 97 (In4) 3.36 4.53 3.74 3.47 3.96 0.40", "O 141 (InGaZn) 3.68 5.72 5.70 5.19 5.96 0.49", "O 162 (InGa2) 3.79 5.74 5.96 5.53 6.18 0.30", "Ga 40 (4 O) 3.92 -8.9 12.7 12.6 13.1 0.38", "Ga 38 (4 O) 3.98 24.2 22.2 22.2 23.0 0.48", "In 17 (6 O, was 5 O) 3.99 290 284 281 298 0.34"]}, "run_times": ["r²SCAN ground state, with core levels and field gradients, in VASP, 2 runs (168 to 169 atoms): 612 to 928 s each on 16 vCPUs (Intel Xeon).", "LAK ground state, with core levels and field gradients, in VASP (169 atoms): 1,053 s on 16 vCPUs (Intel Xeon).", "HSE06 ground state, with core levels and field gradients, in VASP (169 atoms): 3,185 s on 16 vCPUs (AMD EPYC)."]}